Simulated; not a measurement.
{"formula": "CaNi", "space_group": "Cmcm", "property": "relaxed structure and formation energy", "method": {"name": "r²SCAN", "program": "dft", "known_error": "On alloys and other crystals with few anions or none in our tests, it missed measured formation enthalpies by 0.05 eV per atom and volumes by 1.5% on average. Its competing phases and elements may have used any of our builds. Put on one zero, their energies agreed within 0.13 meV per atom in nine of ten, but about one magnetic run in fifty ended in another state."}, "notes": ["A learned potential took the relaxation's first steps, and DFT finished it. No distortion of lower symmetry was looked for, except any that an order of spins or orbitals brings, so the crystal may be unstable against one.", "The hull is built from a list of measured and predicted phases of these elements, in the same method. Most of those were relaxed by a learned potential and then loosely by DFT, which in a few left the potential's cell as it was.", "In our tests the cohesive energies of 22 transition metals missed by 0.4 eV per atom on average, and a compound carries its elements' errors in proportion.", "The states at the Fermi level are averaged over about 0.1 eV.", "The formation energy is relative to fcc Ca and ferromagnetic fcc Ni."], "structure": {"cell": {"a": 4.244, "b": 10.158, "c": 4.053}, "sites": [["Ca", "4c", 0, 0.1436, 0.25], ["Ni", "4c", 0, 0.4542, 0.25]], "relaxed_in": "r²SCAN", "before_relaxation": {"source": "a calculated one from the Open Quantum Materials Database", "space_group": "Cmcm", "cell": {"a": 4.142, "b": 10.306, "c": 4.04}, "sites": [["Ca", "4c", 0, 0.143, 0.25], ["Ni", "4c", 0, 0.4466, 0.25]]}}, "values": {"formation_energy_eV_per_atom": -0.067, "energy_above_hull_meV_per_atom": 47, "cohesive_energy_eV_per_atom": 3.44, "band_gap_eV": 0.0, "states_at_fermi_level_per_eV_per_atom": 0.5, "unenhanced_sommerfeld_coefficient_mJ_per_K2_per_mol_of_atoms": 1.18, "density_g_per_cm3": 3.75, "volume_Å3_per_atom": 21.84, "magnetic_order": "none", "dimensions_of_bonding": 3, "is_polar": false, "nearest_neighbours_Å": {"Ni–Ni": 2.23, "Ca–Ni": 2.86}, "neighbours": {"Ca": "7 Ni (2 at 2.86, 4 at 3.10 and 1 at 3.15 Å) and 6 Ca (2 at 3.55 and 4 at 3.64 Å)", "Ni": "2 Ni at 2.23 Å (131° apart) and 7 Ca (2 at 2.86, 4 at 3.10 and 1 at 3.15 Å)"}, "lowest_mixture_of_other_formulas": [{"formula": "Ca6Ni5", "space_group": "P-1", "share_of_atoms": 0.786, "formation_energy_eV_per_atom": -0.109, "structure_is_from": "our own calculations"}, {"formula": "CaNi2", "space_group": "Fd-3m", "share_of_atoms": 0.214, "formation_energy_eV_per_atom": -0.121, "structure_is_from": "the Materials Project"}], "energy_above_that_mixture_meV_per_atom": 45}, "notes_on_the_results": {"notes": ["The crystal lies 47 meV per atom above another structure of this formula, one from Alexandria in space group R-3m. That structure has a formation energy of −0.114 eV per atom and 24.8 Å³ per atom, and is listed with 4 atoms in its primitive cell. On its own mesh of k-points, that structure's gap is zero in r²SCAN.", "No lower state came from starting with parallel or opposed spins."]}, "run_times": {"relaxation_and_ground_state": ["The learned potential PET-OMat, first guess at the structure, which DFT may not use (4 atoms): 8 s on 4 vCPUs (AMD EPYC).", "r²SCAN single point, 9 runs: from 8 s (4 atoms, 420 k-points, light settings) to 23 s (4 atoms, 420 k-points, spin-polarised, light settings) on 4 vCPUs (Intel Xeon), summing to 2.0 min.", "r²SCAN single point, 3 runs (8 atoms, 240 k-points, spin-polarised, light settings): 10 to 13 s each on 16 vCPUs (Intel Xeon), summing to 34 s.", "r²SCAN relaxation (4 atoms, 480 k-points, 6 steps): 22 s on 4 vCPUs (Intel Xeon).", "r²SCAN relaxation (4 atoms, 2,496 k-points, 5 steps): 18 s on 16 vCPUs (Intel Xeon).", "r²SCAN single point with band energies (4 atoms, 504 k-points, bands at 393 k-points): 19 s on 4 vCPUs (Intel Xeon).", "Together these used 25 vCPU-minutes."]}}